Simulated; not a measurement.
{"formula": "ZrSe3", "space_group": "P2_1/m", "property": "self-trapping of a carrier as a small polaron", "of": {"carrier": "hole"}, "method": {"name": "r²SCAN+rVV10 supercell at one k-point, searched from several distortions in PBEsol, with the carrier's self-interaction avoided by taking its energy from an orbital of the distorted, neutral cell and its forces from a run with a twentieth of it", "program": "VASP 6.6.1, with our DFT code for the permittivities", "known_error": "In 34 cases in oxides and halides, of which only three were free holes, it agreed with measurement on whether a carrier traps itself."}, "caution": "The crystal's structure or ground state is in some doubt; see the notes after the results.", "values": {"trapping_energy_eV": 0.0}, "structure": {"cell": {"a": 5.438, "b": 3.762, "c": 9.494, "beta": 97.56}, "sites": [["Zr", "2e", 0.2144, 0.25, 0.3435], ["Se", "2e", 0.0446, 0.25, 0.8267], ["Se", "2e", 0.6141, 0.25, 0.8326], ["Se", "2e", 0.737, 0.25, 0.4456]], "relaxed_in": "r²SCAN+rVV10", "starting_structure": "a measured one from the Crystallography Open Database"}, "ground_state": {"method": "r²SCAN+rVV10", "program": "our DFT code", "energy_above_hull_meV_per_atom": 0, "magnetic_order": "none"}, "notes_on_the_results": {"notes": ["The supercell has 48 atoms, and its images lie 10.3 Å apart. In that cell, at one mean-value k-point, away from Γ, VASP relaxed six starting distortions with PBEsol, in which none bound the hole, and then the likeliest of them with r²SCAN+rVV10. In r²SCAN+rVV10, at that k-point, the undistorted cell's highest filled orbital is 78% on Se and 22% on Zr, counting only what lies within spheres about the atoms.", "No self-trapped hole was found. From the likeliest starting structure it spread too far to count as localised in both functionals, even when the forces that it exerts on the atoms were artificially increased. So the trapping energy is given as 0. A large polaron, wider than the cell, isn't ruled out.", "A starting distortion around a single atom was calculated for Se and Zr. A lower state may have been missed, since the starting structures covered two of the three sites of Se.", "The remaining notes are on the crystal's structure and ground state.", "At its size, the gap in r²SCAN+rVV10 is typically 20 to 40% too narrow, by our tests, and can be under half the real one."]}, "run_times": {"this_property": ["Our DFT code, r²SCAN single point, 2 runs (8 atoms): 15 s (48 k-points) and 20 s (210 k-points) on 4 vCPUs (Intel Xeon).", "Our DFT code, r²SCAN single point with band energies (8 atoms, 120 k-points, bands at 191 k-points): 21 s on 16 vCPUs (Intel Xeon).", "Our DFT code, r²SCAN single point with band energies, 3 runs (8 atoms, 120 k-points): from 11 s (bands at 11 k-points) to 17 s (bands at 29 k-points) on 4 vCPUs (Intel Xeon), summing to 42 s.", "Our DFT code, r²SCAN DFPT Γ-point phonons, permittivity and Born charges with their ground state (8 atoms, 120 k-points, 480-point k-mesh for the density and further k-points of its own for the field's response): 7.6 min on 16 vCPUs (Intel Xeon).", "pydefect, finite-size charge corrections: 4 s on 4 vCPUs (AMD EPYC)."]}}